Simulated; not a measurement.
{"material": "amorphous C₈₇H₁₃ at 2.854 g/cm³", "family": "covalent amorphous films", "design": {"base": "C", "second": "H", "second_percent": 13, "third": null, "third_percent": 0, "fourth": null, "fourth_percent": 0, "packing": 89}, "nominal_atomic_percent": {"C": 87.0, "H": 13.0}, "method": "One cell of this glass, which learned potentials quenched from the melt and DFT then relaxed. One cell's values scatter about the glass's. Springs hindered gas molecules from forming while it was hot, and where there is Si they also hinder any O from bonding to C or H. The density is an input. So fast a quench leaves far more dangling bonds than a real film has, and the composition may really crystallise or unmix. VASP then calculated the cells in r²SCAN+rVV10 at one k-point, without spin. A cell counts as relaxed if no force is over 0.15 eV/Å. A learned potential proposes how the ions follow a strain or a field, and directions in which it slides are pinned. That can leave one cell's modulus a fifth too high. The moduli are Voigt's averages, an upper bound. Neighbours are counted within 0.4 Å of the sum of their covalent radii but not across four-membered rings, and their means are over the atoms other than hydrogen. The mean bond length averages each kind of bond's median, and leaves out bonds to hydrogen. The formation energy is from the elements' crystals and molecules, whose runs had their own cutoff and k-meshes, with no correction. The electrons' responses are plain r²SCAN's. The spectrum is of independent electrons on a finer mesh, with the empty bands raised by HSE06's shift. The index is at 633 nm, from ε∞ in a finite field, with that spectrum's dispersion. A defect's absorption can pull a cell's index below √ε∞.", "check_against_measurements": {"summary": "Against measurements on deposited films, at their measured densities, this method's mean error, and its root-mean-square error in a change, were: Young's modulus 15% high and 31% (9 cases, and 4 with no value); index 31% high and 76% (10 cases, and 7 with no value); dielectric constant κ 4% low and 23% (13 cases, and 1 with no value). Over amorphous materials of all sorts, they were 1% high and 2% for 50 bond lengths, and 1% high and 13% for 53 coordination numbers. The index did no better than predicting no change. No formation energy or thermal conductivity was compared.", "properties": {"Young's modulus": {"bar": "missed, with an error in a change of 31%, against a bar of 22% and 143% for predicting no change", "least_change_taken_as_resolved": "37%"}, "dielectric constant κ": {"bar": "missed, with an error in a change of 23%, against a bar of 15% and 40% for predicting no change", "least_change_taken_as_resolved": "27%"}, "mean bond length": {"bar": "missed, with an error in a change of 2.7% among films, against a bar of 2% and 22% for predicting no change", "least_change_taken_as_resolved": "4%"}, "mean coordination number": {"bar": "missed, with an error in a change of 13% (15% among films), against a bar of 10% and 69% for predicting no change", "least_change_taken_as_resolved": "17%"}}, "failed": {"refractive index": "an error in a change of 76%, against a bar of 3.5% and 18% for predicting no change"}}, "atoms_in_the_cell": {"C": 94, "H": 14}, "density_g_per_cm3": 2.854, "youngs_modulus_gpa": 580.693, "mean_coordination": 3.638, "mean_bond_length_angstrom": 1.508, "formation_energy_ev_per_atom": 0.472, "pressure_gpa": 15.237, "bulk_modulus_gpa": 310.953, "shear_modulus_gpa": 244.244, "failures": [], "structure_from_the_learned_potential": {"cubic_cell_side_angstrom": 8.729, "positions_angstrom": {"C": [[0.899, 3.253, 2.058], [7.286, 1.568, 4.468], [2.59, 3.766, 5.802], [0.89, 7.206, 6.336], [6.697, 5.211, 8.503], [8.548, 6.756, 1.26], [2.03, 2.473, 6.477], [2.067, 5.069, 6.397], [5.27, 5.805, 5.75], [6.149, 8.067, 0.035], [8.702, 5.102, 4.414], [6.558, 8.637, 2.357], [2.299, 8.356, 3.863], [1.042, 7.483, 1.801], [1.166, 6.015, 4.122], [2.544, 4.041, 0.018], [4.505, 5.211, 7.014], [7.147, 4.674, 1.11], [8.624, 8.1, 4.198], [3.39, 3.122, 1.974], [4.617, 7.44, 1.875], [3.18, 0.558, 2.91], [1.015, 3.068, 3.624], [8.044, 0.808, 8.554], [0.91, 4.66, 1.692], [2.024, 4.993, 7.891], [3.504, 7.574, 4.202], [5.082, 8.552, 8.051], [4.427, 5.321, 4.547], [1.039, 1.527, 3.508], [6.186, 7.722, 4.592], [7.727, 0.565, 2.323], [6.512, 5.132, 5.398], [3.339, 4.436, 1.214], [6.417, 2.542, 0.209], [4.747, 4.871, 0.888], [1.31, 6.072, 5.64], [2.291, 6.698, 1.144], [0.51, 1.031, 7.719], [8.488, 5.316, 1.493], [1.971, 1.109, 2.105], [5.788, 4.66, 1.834], [6.943, 1.614, 8.165], [7.38, 3.186, 1.03], [5.87, 7.958, 1.373], [2.757, 0.294, 7.877], [3.458, 3.159, 3.462], [5.314, 5.148, 8.33], [1.632, 1.275, 5.786], [5.727, 8.701, 3.57], [2.321, 3.821, 4.105], [5.842, 1.367, 4.018], [7.619, 2.923, 5.049], [3.759, 8.344, 8.538], [3.408, 1.699, 3.956], [2.265, 5.342, 1.932], [2.888, 1.07, 6.658], [0.236, 0.808, 6.255], [3.48, 6.087, 4.054], [0.251, 8.197, 5.664], [5.309, 0.66, 6.921], [1.162, 2.424, 7.738], [7.769, 5.813, 7.74], [1.036, 7.32, 7.835], [4.33, 8.276, 3.087], [2.037, 1.038, 4.458], [1.139, 0.2, 1.223], [5.316, 7.246, 5.512], [2.058, 6.368, 8.348], [3.129, 5.849, 7.211], [4.226, 0.72, 5.945], [6.516, 1.324, 6.847], [7.639, 1.536, 5.88], [2.103, 2.476, 1.552], [4.091, 3.748, 6.381], [1.079, 7.481, 3.433], [4.054, 7.957, 5.544], [1.431, 0.037, 8.35], [2.334, 5.323, 3.51], [7.531, 5.81, 4.787], [7.452, 7.174, 4.433], [6.473, 3.677, 5.667], [4.644, 1.699, 4.893], [8.478, 2.538, 1.463], [4.679, 3.929, 4.033], [2.187, 2.669, 0.068], [8.694, 3.707, 4.433], [8.4, 6.994, 8.489], [5.79, 4.123, 3.077], [5.01, 3.193, 5.313], [3.534, 7.506, 0.932], [8.352, 0.82, 3.628], [7.503, 8.153, 8.214], [8.517, 0.999, 1.205]], "H": [[7.353, 8.147, 7.136], [4.792, 6.43, 2.246], [3.394, 7.509, 6.281], [5.733, 1.975, 3.114], [7.431, 6.234, 6.816], [8.534, 5.071, 7.504], [3.048, 2.007, 8.571], [6.571, 3.57, 6.752], [5.491, 3.004, 8.667], [0.391, 3.195, 7.733], [4.22, 2.512, 1.602], [7.672, 7.133, 1.749], [6.783, 3.863, 3.386], [4.108, 3.056, 7.214]]}}, "structure_relaxed_by_dft": {"cubic_cell_side_angstrom": 8.729, "positions_angstrom": {"C": [[0.882, 3.268, 2.075], [7.324, 1.595, 4.532], [2.618, 3.779, 5.804], [0.839, 7.169, 6.334], [6.694, 5.226, 8.5], [8.545, 6.759, 1.263], [2.046, 2.472, 6.488], [2.087, 5.074, 6.374], [5.268, 5.813, 5.724], [6.171, 8.005, 0.055], [0.1, 5.226, 4.618], [6.573, 8.656, 2.383], [2.298, 8.4, 3.85], [1.041, 7.481, 1.806], [1.222, 6.075, 4.073], [2.569, 4.011, 8.721], [4.53, 5.215, 6.999], [7.144, 4.682, 1.117], [8.636, 8.115, 4.199], [3.385, 3.115, 1.959], [4.639, 7.445, 1.9], [3.175, 0.579, 2.895], [1.024, 3.1, 3.605], [8.036, 0.792, 8.573], [0.89, 4.675, 1.715], [2.084, 5.005, 7.841], [3.5, 7.609, 4.206], [5.078, 8.512, 8.066], [4.385, 5.347, 4.566], [1.052, 1.55, 3.504], [6.183, 7.757, 4.602], [7.735, 0.588, 2.353], [6.502, 5.142, 5.272], [3.343, 4.421, 1.206], [6.418, 2.554, 0.144], [4.752, 4.864, 0.9], [1.148, 5.929, 5.609], [2.286, 6.682, 1.137], [0.504, 1.022, 7.735], [8.475, 5.321, 1.509], [1.969, 1.116, 2.092], [5.787, 4.68, 1.846], [6.948, 1.589, 8.143], [7.367, 3.188, 0.999], [5.893, 7.982, 1.383], [2.789, 0.453, 8.025], [3.461, 3.161, 3.456], [5.321, 5.172, 8.328], [1.6, 1.29, 5.789], [5.728, 0.005, 3.584], [2.327, 3.842, 4.088], [5.849, 1.394, 4.043], [7.606, 3.052, 4.809], [3.791, 8.249, 8.559], [3.407, 1.709, 3.965], [2.265, 5.333, 1.91], [2.846, 1.128, 6.659], [0.241, 0.796, 6.276], [3.477, 6.127, 4.033], [0.29, 8.176, 5.665], [5.237, 0.657, 6.99], [1.105, 2.452, 7.716], [7.791, 5.781, 7.735], [1.039, 7.324, 7.834], [4.329, 8.295, 3.085], [2.039, 1.06, 4.46], [1.129, 0.198, 1.224], [5.317, 7.27, 5.513], [2.056, 6.367, 8.328], [3.137, 5.854, 7.182], [4.182, 0.745, 5.984], [6.529, 1.208, 6.842], [7.545, 1.228, 5.917], [2.093, 2.479, 1.525], [4.12, 3.762, 6.398], [1.097, 7.504, 3.425], [4.032, 7.981, 5.553], [1.426, 0.036, 8.377], [2.354, 5.338, 3.476], [7.552, 5.861, 4.697], [7.442, 7.188, 4.36], [6.522, 3.702, 5.598], [4.645, 1.715, 4.917], [8.451, 2.541, 1.481], [4.663, 3.945, 4.042], [1.988, 2.832, 0.104], [8.702, 3.735, 4.418], [8.414, 6.978, 8.493], [5.781, 4.159, 3.112], [5.026, 3.2, 5.319], [3.568, 7.444, 0.929], [8.374, 0.844, 3.652], [7.505, 8.121, 8.225], [8.514, 0.997, 1.22]], "H": [[7.354, 8.108, 7.151], [4.873, 6.459, 2.305], [3.378, 7.535, 6.298], [5.745, 2.023, 3.155], [7.48, 6.165, 6.777], [8.56, 5.021, 7.576], [3.051, 1.294, 8.69], [6.711, 3.598, 6.676], [5.506, 3.028, 8.573], [0.286, 3.17, 7.577], [4.212, 2.495, 1.581], [7.667, 7.141, 1.749], [6.734, 3.735, 3.348], [4.106, 3.07, 7.233]]}}, "run_times": ["melt and quenches on learned NEPs in LAMMPS, and an anneal on PET-MAD-S 1.6, 6 runs (108 to 109 atoms): 5,824 to 6,145 s each on 4 vCPUs (AMD EPYC).", "r²SCAN+rVV10 relaxation in VASP, 6 runs (108 to 109 atoms): 216 to 2,409 s each on 16 vCPUs (AMD EPYC, Intel Xeon).", "r²SCAN response to a field in VASP, 2 runs (108 to 109 atoms): 580 to 653 s each on 16 vCPUs (AMD EPYC, Intel Xeon).", "r²SCAN+rVV10 force constants in VASP, 2 runs (108 to 109 atoms): 316 to 394 s each on 16 vCPUs (Intel Xeon).", "r²SCAN+rVV10 elastic constants in VASP, 6 runs (108 to 109 atoms): 482 to 1,308 s each on 16 vCPUs (AMD EPYC, Intel Xeon).", "HSE06 levels in VASP, 4 runs (108 to 109 atoms): 65 to 335 s each on 16 vCPUs (AMD EPYC, Intel Xeon).", "r²SCAN optical spectrum in VASP, 4 runs (108 to 109 atoms): 216 to 392 s each on 16 vCPUs (AMD EPYC, Intel Xeon).", "r²SCAN response to a field in VASP, with no result, 2 runs: 39 to 65 s each on 16 vCPUs (AMD EPYC, Intel Xeon)."]}